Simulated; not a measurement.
{"formula": "SrMg2Ir2B", "space_group": "P4/mmm", "property": "relaxed structure and formation energy", "method": {"name": "r²SCAN", "program": "our DFT code", "known_error": "On alloys and other crystals with few anions or none in our tests, it missed measured formation enthalpies by 0.05 eV per atom and volumes by 1.5% on average. Its competing phases and elements may have used any of our builds. Put on one zero, their energies agreed within 0.13 meV per atom in nine of ten, but about one magnetic run in fifty ended in another state."}, "notes": ["A learned potential took the relaxation's first steps, and DFT finished it. No distortion of lower symmetry was looked for, except any that an order of spins or orbitals brings, so the crystal may be unstable against one.", "The values with spin–orbit coupling rest on a further run, with no atom moved. All the others leave it out. In our tests on six compounds, our DFT code and VASP differed by 0.01 eV per atom on average in the coupling's effect on the formation energy.", "The hull is built from a list of measured and predicted phases of these elements, in the same method. Most of those were relaxed by a learned potential and then loosely by DFT, which in a few left the potential's cell as it was.", "In our tests the cohesive energies of 22 transition metals missed by 0.4 eV per atom on average, and a compound carries its elements' errors in proportion.", "The states at the Fermi level are averaged over about 0.1 eV.", "Our list of phases has no other structure of this formula, so none was compared."], "structure": {"cell": {"a": 4.22, "c": 6.281}, "sites": [["Sr", "1a", 0, 0, 0], ["Mg", "2h", 0.5, 0.5, 0.2492], ["Ir", "2e", 0, 0.5, 0.5], ["B", "1b", 0, 0, 0.5]], "relaxed_in": "r²SCAN", "before_relaxation": {"source": "a calculated one from the Alexandria database", "space_group": "P4/mmm", "cell": {"a": 4.244, "c": 6.325}, "sites": [["Sr", "1a", 0, 0, 0], ["Mg", "2h", 0.5, 0.5, 0.2463], ["Ir", "2e", 0, 0.5, 0.5], ["B", "1b", 0, 0, 0.5]]}}, "values": {"formation_energy_eV_per_atom": -0.419, "energy_above_hull_meV_per_atom": 85, "cohesive_energy_eV_per_atom": 4.7, "band_gap_eV": 0.0, "states_at_fermi_level_per_eV_per_atom": 0.47, "unenhanced_sommerfeld_coefficient_mJ_per_K2_per_mol_of_atoms": 1.11, "density_g_per_cm3": 7.89, "volume_Å3_per_atom": 18.64, "magnetic_order": "none", "formation_energy_with_spin_orbit_eV_per_atom": -0.4, "band_gap_with_spin_orbit_eV": 0.0, "states_at_fermi_level_with_spin_orbit_per_eV_per_atom": 0.47, "dimensions_of_bonding": 3, "is_polar": false, "nearest_neighbours_Å": {"Ir–B": 2.11, "Mg–Ir": 2.63, "Sr–B": 3.14}, "neighbours": {"Sr": "2 B at 3.14 Å and 8 Mg at 3.37 Å", "Mg": "4 Ir at 2.63 Å, 2 Mg at 3.13 and 3.15 Å, 4 Sr at 3.37 Å and 4 B at 3.37 Å", "Ir": "2 B at 2.11 Å (180° apart), 4 Mg at 2.63 Å and 4 Ir at 2.98 Å", "B": "4 Ir at 2.11 Å and 2 Sr at 3.14 Å [BIr₄Sr₂ octahedron, uneven bonds]"}, "shortest_distances_of_other_pairs_Å": {"Sr–Ir": 3.78}, "lowest_mixture_of_other_formulas": [{"formula": "SrIr2B2", "space_group": "Fddd", "share_of_atoms": 0.417, "formation_energy_eV_per_atom": -0.728, "structure_is_from": "the Materials Project"}, {"formula": "Mg3Ir", "space_group": "P6_3cm", "share_of_atoms": 0.333, "formation_energy_eV_per_atom": -0.35, "structure_is_from": "the Materials Project"}, {"formula": "SrMg2Ir", "space_group": "Cmcm", "share_of_atoms": 0.167, "formation_energy_eV_per_atom": -0.323, "structure_is_from": "OQMD"}, {"formula": "SrIr", "space_group": "P6_3/mmc", "share_of_atoms": 0.083, "formation_energy_eV_per_atom": -0.361, "structure_is_by_analogy": true}], "energy_above_that_mixture_meV_per_atom": 85}, "notes_on_the_results": {"notes": ["The formation energy is relative to fcc Sr (ferromagnetic in r²SCAN, unlike the real metal; the moments lower that metal by about 8 meV per Sr atom), hcp Mg, fcc Ir and α-rhombohedral B.", "No lower state came from starting with parallel spins."]}, "run_times": {"relaxation_and_ground_state": ["The learned potential PET-MAD, first guess at the structure, which DFT may not use (6 atoms): 10 s on 4 vCPUs (AMD EPYC).", "Our DFT code, r²SCAN single point, 5 runs (6 atoms): from 7 s (96 k-points, spin-polarised) to 11 s (294 k-points, spin-polarised, light settings) on 4 vCPUs, summing to 42 s.", "Our DFT code, r²SCAN relaxation (6 atoms, 384 k-points, 5 steps): 12 s on 4 vCPUs (AMD EPYC).", "Our DFT code, r²SCAN single point with band energies (6 atoms, 392 k-points, bands at 193 k-points): 15 s on 4 vCPUs (AMD EPYC).", "Our DFT code, r²SCAN single point with density of states (6 atoms, 245 k-points, 1,960-point k-mesh for the density of states): 9 s on 4 vCPUs (AMD EPYC).", "Our DFT code, r²SCAN+SOC single point with density of states (6 atoms, 245 k-points, 1,960-point k-mesh for the density of states): 15 s on 16 vCPUs (AMD EPYC).", "Together these used 9.9 vCPU-minutes."]}}